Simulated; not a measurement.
{"formula": "SrCeBr6", "space_group": "C2/m", "property": "spin–orbit splittings at the band edges", "method": {"name": "r²SCAN with spin–orbit coupling", "program": "dft", "known_error": "In our tests on 11 semiconductors with no atom heavier than tellurium, r²SCAN's split-off energies were typically 5% under the measured ones (in Carrier and Wei, arXiv:cond-mat/0403409), while its gaps are usually too narrow, and its spin splittings have had only one test against measurement (Sakano et al., arXiv:1205.3005)."}, "notes": ["The bands, and so the gap, were made self-consistent with spin–orbit coupling, with no atom moved.", "The crystal has an inversion, which with time reversal keeps every level twofold, so no band's spins are split.", "Coordinates of k are in the reciprocal axes of the conventional cell.", "The remaining notes are on the crystal's structure and ground state.", "r²SCAN leaves the 4f electron of trivalent Ce at the Fermi level, which can make an insulator a metal. A partly filled 4f shell has several states in r²SCAN, and a calculation can end in one that is up to 0.1 eV per atom above the lowest.", "The gap of a halide in r²SCAN+rVV10 is typically 25 to 35% too narrow, by our tests."], "caution": "The crystal's structure or ground state is in some doubt; see the notes after the results.", "structure": {"cell": {"a": 7.297, "b": 11.535, "c": 7.164, "beta": 106.05}, "sites": [["Sr", "2a", 0, 0, 0], ["Ce", "2d", 0, 0.5, 0.5], ["Br", "4i", 0.2395, 0, 0.7169], ["Br", "8j", 0.2162, 0.332, 0.7446]], "relaxed_in": "r²SCAN+rVV10", "starting_structure": "a calculated one from the Alexandria database"}, "values": {"r²SCAN_gap_without_the_coupling_eV": 1.3, "r²SCAN_gap_with_the_coupling_eV": 1.2, "valence_top_at": "zone-boundary point k = (0, 0, 0.5)", "conduction_bottom_at": "zone-boundary point k = (0, 0, 0.5)", "valence_spin_splitting_meV": 0, "valence_spin_splitting_coefficient_α_eV_Å": 0, "conduction_spin_splitting_meV": 0, "conduction_spin_splitting_coefficient_α_eV_Å": 0}, "ground_state": {"method": "r²SCAN+rVV10", "program": "dft", "energy_above_hull_meV_per_atom": 49, "magnetic_order": "none"}, "notes_on_the_results": {"notes": ["Without the coupling, neither edge is a threefold level that lies clear of the other bands, so no split-off energy is given.", "The remaining notes are on the crystal's structure and ground state.", "Another structure of this formula, one built by analogy with a form of SrUI₆, in space group C2/c, lies 7 meV per atom below the crystal.", "Its Ce comes out tetravalent, with no moment, which is doubtful in a compound without N, O, F or Cl: in our tests Ce was trivalent in all 30 such compounds that had a gap and a measured structure, though most of their formulas ask for that. So the real crystal, if it exists, may have moments on Ce, and then a narrower gap or none, whatever the method's usual error."]}, "run_times": {"this_property": ["r²SCAN single point, 2 runs (8 atoms): 7 s (30 k-points) and 15 s (150 k-points) on 4 vCPUs (Intel Xeon).", "r²SCAN single point with band energies, 2 runs (8 atoms, 30 k-points): 10 s (bands at 12 k-points) and 16 s (bands at 79 k-points) on 4 vCPUs (Intel Xeon).", "r²SCAN+SOC single point with band energies (8 atoms, 30 k-points, with a search for the band edges over many further k-points): 13 s on 16 vCPUs (Intel Xeon).", "Together these used 6.7 vCPU-minutes."]}}